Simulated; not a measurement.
{"formula": "BaNiSc2S4", "space_group": "Cmcm", "property": "electric field gradients and quadrupole couplings", "method": {"name": "r²SCAN", "program": "our DFT code", "known_error": "In our tests on 74 crystals, 83 quadrupole couplings of various elements lay typically 10% from the measured ones, and within 25% four times in five, though small ones can be far off."}, "notes": ["The gradients are for atoms at rest. Vzz is the tensor's principal value of largest size. A coupling is the size of eQVzz/h, for the isotope's tabulated quadrupole moment Q (Stone, IAEA, INDC(NDS)-0833, 2021). A site's number counts its element's sites in the structure's order.", "The gradient at Ni is less sure than the known error says. In our repeats of gradients over 0.3 × 10²¹ V/m² that passed our other checks, our DFT code's and VASP's sizes differed by over a quarter at 17 of 48 sites of Ni and 12 of 44 of Ir, against 4% of all others."], "caution": "Some of these results are doubtful; see the notes after them.", "structure": {"cell": {"a": 3.816, "b": 12.977, "c": 12.98}, "sites": [["Ba", "4c", 0, 0.1059, 0.25], ["Ni", "4c", 0, 0.8375, 0.25], ["Sc", "8f", 0, 0.3639, 0.0664], ["S", "4a", 0, 0, 0], ["S", "4c", 0, 0.4277, 0.25], ["S", "8f", 0, 0.2629, 0.6093]], "relaxed_in": "r²SCAN", "starting_structure": "a calculated one from the Alexandria database"}, "values": {"sites": {"Ba": {"Vzz_1e21_V_per_m2": -6.52, "asymmetry": 0.26, "isotope": "137Ba", "quadrupole_coupling_size_MHz": 37.2, "highest_NQR_line_MHz": 18.8}, "Ni": {"Vzz_1e21_V_per_m2": 2.84, "asymmetry": 0.07, "isotope": "61Ni", "quadrupole_coupling_size_MHz": 11.1, "highest_NQR_line_MHz": 5.56}, "Sc": {"Vzz_1e21_V_per_m2": -1.44, "asymmetry": 0.99, "isotope": "45Sc", "quadrupole_coupling_size_MHz": 7.67, "highest_NQR_line_MHz": 1.47}, "S1": {"Vzz_1e21_V_per_m2": -2.94, "asymmetry": 0.44, "isotope": "33S", "quadrupole_coupling_size_MHz": 4.93, "highest_NQR_line_MHz": 2.54}, "S2": {"Vzz_1e21_V_per_m2": 3.13, "asymmetry": 0.39, "isotope": "33S", "quadrupole_coupling_size_MHz": 5.25, "highest_NQR_line_MHz": 2.69}, "S3": {"Vzz_1e21_V_per_m2": 2.99, "asymmetry": 0.11, "isotope": "33S", "quadrupole_coupling_size_MHz": 5.01, "highest_NQR_line_MHz": 2.51}}}, "ground_state": {"method": "r²SCAN", "program": "our DFT code", "energy_above_hull_meV_per_atom": 65, "magnetic_order": "none"}, "notes_on_the_results": {"notes": ["Where the asymmetry is near 1, Vzz's sign and axis say little.", "The remaining notes are on the crystal's structure and ground state.", "In r²SCAN, a gap as narrow as this crystal's is often half the real one, or less."]}, "run_times": {"this_property": ["Our DFT code, r²SCAN single point with electric field gradients (16 atoms, 180 k-points): 33 s on 4 vCPUs (AMD EPYC)."]}}